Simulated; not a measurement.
{"what": "The least recoil energy that knocks In off a surface, as in sputtering and in the ion step of plasma atomic layer etching", "surface": "bare bixbyite In₂O₃(111)", "kick": "It's given to the In atom, 50° from the outward normal, towards one azimuth that was drawn at random from those with no atom straight ahead.", "series": "Other records change the material, its ending, the modifier, its coverage, the kicked atoms or the angle.", "method": "Born–Oppenheimer molecular dynamics in plane-wave PAW DFT, with r²SCAN in VASP, a cutoff of 400 eV and no dipole correction. It has Γ alone, Gaussian smearing of 0.08 eV, whose free energy it follows, and the PAW files In_d and O.", "search": "The kicked atoms are given one common velocity, and the rest start still, at 0 K. Velocity Verlet moves them on VASP's forces, with no thermostat and a time step that keeps each move under about 0.1 Å. As bonds stretch, the electrons are solved again from spin-polarised starts, and a lower state is taken. A trial near the threshold then goes back to about where that state became the lower. The energy that it still gains is added to the outward motion of the kicked atoms and their ligands. A trial ends once the leading atom has turned back, or has come clear, with whatever it carries, by 2.5 Å more than the covalent radii's sum and at least 4 Å, or by 0.8 Å less once it's over the whole slab and pulled by under 0.2 eV/Å. One that does neither in 1.6 ps or 700 steps, or that nears the slab's next image, counts as not leaving. One that is clear counts as leaving if it has energy to spare. That is its kinetic energy along the normal, less the binding that remains and the numerical drift of the total energy, of which a hot molecule, or one with atoms that weren't kicked, is charged only its rise's share. The binding comes from the slab and the fragment calculated apart, each neutral and as it stands. Kicks are tried until one that takes it off and one that doesn't lie within 6%. That assumes that a stronger kick never does less, which can fail where the atom runs into others or can take them with it. Where that seemed likely, a weaker kick was tried too.", "limits": "This is one site and one direction, and counts only the first flight. What leaves is taken to be neutral, and the electrons stay in their lowest state that was found. Their total spin is free to change, which a real flight may be too quick for, and would then cost more. There are no vibrations, which would spread the threshold, and no spin–orbit coupling, which would lower it for a heavy open-shell atom. It isn't the ion energy at which sputtering begins, since an ion passes on only part of its energy, and that has to be turned outwards.", "check_against_measurements": "Three thresholds in r²SCAN were checked against electron-beam damage. A threshold's largest part is the energy to free an atom, which was checked by 24 elements' cohesive energies, without zero-point or spin–orbit terms. In r²SCAN those are a mean of 0.36 eV (6%) off, and the differences between elements 0.51 eV (25%), of which 94% have the right sign. The three thresholds meet the marks that were set beforehand, and those differences miss theirs, of 20%. Neither check has a surface of this sort, so it's unchecked.", "slab": "In₄₈O₇₂, over 178 Å². The slab was cut from the bulk crystal, with 3 trilayers, of which the lowest is held. Its back is bare and relaxed. Its lattice is r²SCAN+rVV10's, from our DFT code. Its free atoms were relaxed in r²SCAN in VASP, to a largest force of 0.04 eV/Å.", "threshold_in_r²SCAN": {"eV": 22.2, "between_eV": [21.75, 23.04], "found": "where the spare energy vanishes, by interpolation", "the_In_leaves_just_above_it_as": "In", "ratio_to_the_frozen_removal_energy": 1.86, "note": "After a kick of 21.75 eV, In comes clear, but too slowly along the normal to get away. It then still has 3.5 eV of sideways motion, and wasn't followed further, so it might bounce off, and a kick under this threshold remove it in the end."}, "doubts": ["Some of these results are doubtful; see the notes after them."], "the_kicked_atoms": {"about": "In r²SCAN, before the kick. Bonds are judged by distance, up to 1.25 times the covalent radii's sum, but none is counted between a compound's cations, and only one for an H on a non-metal. Bader's charges scatter by about 0.1 e between like atoms.", "kicked_mass_Da": 114.8, "depth_of_the_In_under_the_highest_atom_Å": 0.87, "bonds_to_the_rest_Å": {"In–O": [2.1, 2.13, 2.15, 2.15, 2.31]}, "in_the_way": "Going straight, a kicked In would pass 1.73 Å from O 110. They're 2.15 Å apart at rest, and their covalent radii sum to 2.08. So it probably has to squeeze past, and the threshold may not be a measure of its bonds alone.", "Bader_charges_e": {"the_kicked_In": 1.88, "mean_of_the_atoms_that_hold_it": {"O": -1.25}}, "the_slab's_gap_on_these_k_points_eV": 1.41}, "frozen_removal_energy": {"about": "The energy to take the kicked atoms far away with every atom frozen, theirs and the slab's, as single points on the r²SCAN structure. The slab and the free atoms are each neutral, and each the lowest that a few starting spins led to. The other methods start from r²SCAN's electronic states, and only rVV10 has long-range dispersion. Nothing relaxes, so it's more than a desorption energy.", "eV": {"r²SCAN": 11.93, "r²SCAN+rVV10": 12.22, "PBEsol": 11.97, "RPBE": 10.14, "HSE06": 11.83}, "the_methods": "agree that it costs energy", "spread_eV": 2.08, "spread_%_of_r²SCAN's": 17.5, "moments_in_r²SCAN_μB": {"free In": 1, "the slab that is left": 3.0}}, "trials_in_r²SCAN": [{"kick_eV": 21.75, "outcome": "In comes clear, but would fall back", "after_fs": 240, "steps_calculated": 104, "highest_rise_Å": 5.86, "kinetic_energy_along_the_normal_eV": 1.37, "binding_that_remains_eV": 1.63, "spare_eV": -0.53, "gained_by_changes_of_spin_state_eV": 0.03, "drift_of_the_total_energy_%_of_the_kick": 1.2}, {"kick_eV": 23.04, "outcome": "In leaves", "after_fs": 182, "steps_calculated": 90, "highest_rise_Å": 5.29, "kinetic_energy_along_the_normal_eV": 2.42, "binding_that_remains_eV": 1.31, "spare_eV": 0.9, "gained_by_changes_of_spin_state_eV": 0.03, "drift_of_the_total_energy_%_of_the_kick": 0.9}, {"kick_eV": 26.44, "outcome": "In leaves", "after_fs": 155, "steps_calculated": 90, "highest_rise_Å": 5.33, "kinetic_energy_along_the_normal_eV": 4.47, "binding_that_remains_eV": 1.6, "spare_eV": 2.59, "gained_by_changes_of_spin_state_eV": 0.01, "drift_of_the_total_energy_%_of_the_kick": 1.1}], "the_slowest_flight_that_left": {"about": "In r²SCAN, after the kick of 23.04 eV. The rise, the kinetic energy and the pull are along the normal, for the centre of mass of the kicked atoms with any ligands that hung on them, less any that have broken away. Their moment is that within the PAW spheres, which hold only part of it.", "columns": ["fs", "rise_Å", "kinetic_energy_eV", "the_cell's_potential_energy_eV", "pull_back_eV_per_Å", "moment_μB"], "rows": [[13.18, 0.52, 8.61, 2.84, 2.25, 0.0], [27.89, 1.06, 7.65, 5.53, 0.84, 0.16], [41.8, 1.55, 7.45, 6.12, 0.43, 0.25], [56.16, 2.06, 7.02, 7.22, 1.31, 0.26], [71.3, 2.56, 6.1, 9.0, 1.99, 0.17], [87.43, 3.06, 5.27, 10.07, 1.99, 0.0], [104.45, 3.54, 4.28, 11.37, 1.97, 0.0], [122.54, 4.0, 3.48, 12.44, 1.56, 0.0], [146.68, 4.55, 2.79, 13.49, 0.94, 0.0], [169.52, 5.03, 2.49, 12.77, 0.32, 0.07]], "hardest_pull_eV_per_Å": 2.39, "at_a_rise_of_Å": 0.4, "as_In_comes_clear": {"angle_from_the_normal_deg": 54, "kinetic_energy_of_its_sideways_motion_eV": 4.73, "kinetic_energy_of_the_slab_eV": 2.57, "largest_move_of_an_atom_of_the_slab_Å": 2.61}}, "least_energy_of_a_particle_that_could_give_the_kick": {"about": "By the kinematics of one elastic head-on collision, from the r²SCAN threshold. They hold only for one direct hit from behind the atom, as by an electron that has crossed a thin foil, and aren't thresholds for a plasma's ions.", "an_ion_eV": {"He": 171.0, "Ne": 43.7, "Ar": 29.0, "Kr": 22.8, "Xe": 22.3}, "an_electron_keV": 693.0}, "tests_of_the_method": {"The frozen removal energy in r²SCAN on a shifted 2×2 mesh": {"eV": 11.95, "difference_eV": 0.02, "difference_%": 0.2}}, "structure": {"about": "In Å, with atoms counted from 0.", "cell": [[14.324, 0.0, 0.0], [-7.162, 12.405, 0.0], [0.0, 0.0, 21.9]], "symbols": ["O", "O", "O", "O", "O", "O", "O", "O", "O", "O", "O", "O", "In", "In", "In", "In", "In", "In", "In", "In", "In", "In", "In", "In", "In", "In", "In", "In", "O", "O", "O", "O", "O", "O", "O", "O", "O", "O", "O", "O", "O", "O", "O", "O", "O", "O", "O", "O", "O", "O", "O", "O", "In", "In", "In", "In", "In", "In", "In", "In", "In", "In", "In", "In", "In", "In", "In", "In", "O", "O", "O", "O", "O", "O", "O", "O", "O", "O", "O", "O", "O", "O", "O", "O", "O", "O", "O", "O", "O", "O", "O", "O", "In", "In", "In", "In", "In", "In", "In", "In", "In", "In", "In", "In", "In", "In", "In", "In", "O", "O", "O", "O", "O", "O", "O", "O", "O", "O", "O", "O"], "positions": [[1.769, 9.211, 2.0], [-0.072, 6.263, 2.0], [-1.705, 9.331, 2.0], [3.417, 6.01, 2.369], [-3.668, 6.436, 2.37], [0.243, 12.359, 2.369], [1.933, 3.287, 2.508], [9.039, 9.083, 2.508], [10.505, 0.03, 2.508], [7.343, 6.12, 2.468], [8.788, 2.981, 2.468], [5.347, 3.3, 2.468], [3.259, 8.071, 2.965], [6.966, 1.944, 2.857], [-1.804, 5.543, 2.966], [5.36, 5.396, 2.857], [9.152, 5.06, 2.857], [-1.462, 11.191, 2.966], [7.268, 8.181, 3.105], [-0.003, 8.268, 2.784], [3.6, 2.203, 3.105], [10.611, 2.016, 3.104], [-3.327, 8.433, 3.094], [0.326, 2.225, 3.333], [1.802, 11.065, 3.093], [-5.4, 11.005, 3.333], [5.066, 11.575, 3.333], [1.517, 5.307, 3.093], [6.798, 10.41, 3.373], [12.776, 1.308, 3.37], [1.904, 0.682, 3.372], [5.116, 0.781, 3.595], [5.277, 7.579, 3.595], [11.084, 4.04, 3.595], [-3.326, 10.585, 3.854], [3.665, 9.989, 3.854], [-0.346, 4.232, 3.854], [-1.633, 7.364, 4.07], [0.03, 10.132, 4.069], [1.596, 7.308, 4.069], [8.806, 5.155, 4.974], [7.219, 2.193, 4.974], [5.448, 5.048, 4.974], [10.514, 1.82, 5.247], [3.475, 2.382, 5.247], [7.485, 8.197, 5.248], [1.976, 11.641, 5.391], [1.927, 4.866, 5.392], [-3.916, 8.295, 5.39], [0.304, 1.986, 5.48], [-5.601, 11.14, 5.48], [5.278, 11.677, 5.481], [10.524, 3.994, 5.772], [6.851, 10.215, 5.864], [5.353, 1.286, 5.773], [12.578, 1.355, 5.865], [2.041, 0.827, 5.864], [5.597, 7.117, 5.773], [-0.011, 4.135, 5.996], [7.155, 4.131, 5.997], [3.575, 10.33, 5.996], [-3.587, 10.336, 5.997], [3.785, 4.271, 6.233], [0.298, 10.454, 6.13], [8.965, 6.983, 6.232], [1.738, 6.913, 6.128], [-2.049, 7.437, 6.13], [8.724, 1.143, 6.231], [-0.311, 6.288, 6.523], [-1.568, 9.527, 6.522], [1.865, 8.992, 6.523], [5.175, 9.021, 6.604], [-1.941, 3.404, 6.605], [-3.248, 12.374, 6.602], [3.797, 6.446, 6.753], [10.844, 5.887, 6.753], [6.835, 0.065, 6.755], [5.51, 3.111, 7.029], [7.099, 6.068, 7.029], [8.863, 3.218, 7.028], [1.632, 0.904, 7.922], [7.125, 10.536, 7.922], [12.722, 0.96, 7.923], [-3.842, 10.097, 8.128], [3.502, 10.678, 8.128], [0.333, 4.03, 8.127], [9.202, 7.487, 8.407], [9.043, 0.688, 8.405], [3.233, 4.227, 8.408], [0.357, 10.262, 8.647], [1.545, 6.961, 8.647], [-1.907, 7.584, 8.645], [-3.835, 12.243, 8.91], [-0.326, 6.044, 8.67], [5.356, 9.602, 8.911], [-1.767, 9.663, 8.67], [2.087, 9.1, 8.67], [-1.526, 2.961, 8.91], [7.052, 0.079, 8.897], [14.322, 0.0, 9.228], [10.727, 6.068, 8.897], [3.704, 6.256, 8.896], [11.059, 0.19, 9.036], [7.353, 6.321, 9.144], [1.795, 2.73, 9.036], [8.958, 2.874, 9.143], [5.17, 3.207, 9.144], [8.624, 9.483, 9.036], [6.976, 2.142, 9.546], [5.528, 5.29, 9.546], [8.978, 4.97, 9.545], [-1.932, 4.981, 9.51], [-1.884, 11.585, 9.51], [3.812, 8.242, 9.51], [10.9, 2.254, 9.641], [3.662, 1.835, 9.642], [6.918, 8.313, 9.642], [5.387, 11.458, 10.011], [0.066, 2.008, 10.01], [-5.457, 11.343, 10.009]], "held_atoms": [0, 1, 2, 3, 4, 5, 6, 7, 8, 9, 10, 11, 12, 13, 14, 15, 16, 17, 18, 19, 20, 21, 22, 23, 24, 25, 26, 27, 28, 29, 30, 31, 32, 33, 34, 35, 36, 37, 38, 39], "kicked_atoms": [103], "direction_of_the_kick": [-0.005, -0.766, 0.643], "moves_of_over_0.2_Å_by_the_end_of_the_trial_at_23.04_eV": {"In 64": [-0.06, -0.05, 0.2], "O 77": [0.08, 0.02, 0.24], "O 81": [0.12, -0.23, -0.02], "O 87": [0.03, -0.19, 0.09], "O 88": [0.25, -0.01, 0.52], "O 89": [-0.02, -0.19, 0.12], "O 91": [-0.05, -0.04, 0.21], "In 98": [0.14, -0.17, 0.02], "In 100": [0.03, 0.09, 0.22], "In 101": [-0.24, -0.03, 0.05], "In 103": [-0.59, -6.03, 5.29], "In 105": [0.06, -0.3, 0.16], "In 106": [0.14, -0.33, 0.37], "In 107": [0.08, -0.07, 0.17], "O 108": [0.04, -0.42, 0.16], "O 109": [-0.14, -1.73, 1.94], "O 110": [0.73, -0.18, 0.27], "O 114": [0.11, -0.17, 0.11], "O 116": [-0.02, 0.69, 0.77]}}, "notes_on_the_results": {"doubts": ["At 21.75 eV, In came clear with no moment, though it has an odd number of electrons when neutral. So it's probably an ion there, and the binding that remains, 1.63 eV (7% of the kick), includes the cost of making it neutral. As an ion, it may leave after a weaker kick."]}, "run_times": ["r²SCAN relaxation in VASP (120 atoms): 1,227 s on 32 vCPUs (AMD EPYC).", "single point in VASP (r²SCAN), 7 runs (119 to 120 atoms): 359 to 4,730 s each on 32 vCPUs (AMD EPYC, Intel Xeon).", "single points of a free atom or molecule in VASP, in several spin states (r²SCAN) (1 atoms): 41 s on 16 vCPUs (Intel Xeon).", "a leg of a r²SCAN trajectory in VASP, 26 runs (120 atoms): 3,536 to 11,674 s each on 32 vCPUs (AMD EPYC, Intel Xeon).", "single points in VASP (r²SCAN, r²SCAN+rVV10, PBEsol, RPBE), 2 runs (119 to 120 atoms): 405 to 1,643 s each on 32 vCPUs (AMD EPYC, Intel Xeon).", "single points of a free atom or molecule in VASP, in several spin states (r²SCAN, r²SCAN+rVV10, PBEsol, RPBE) (1 atoms): 55 s on 16 vCPUs (AMD EPYC).", "r²SCAN single point in VASP, with Bader's charges by critic2 (120 atoms): 187 s on 32 vCPUs (AMD EPYC).", "single points in VASP (r²SCAN, HSE06), 2 runs (119 to 120 atoms): 1,295 to 4,621 s each on 32 vCPUs (AMD EPYC, Intel Xeon).", "single points of a free atom or molecule in VASP, in several spin states (r²SCAN, HSE06) (1 atoms): 49 s on 16 vCPUs (Intel Xeon)."]}